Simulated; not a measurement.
{"material": "amorphous Zn₆₉Ga₁₉Sn₁₂ oxide", "nominal_atomic_percent": {"Ga": 8.58, "O": 54.85, "Sn": 5.42, "Zn": 31.15}, "how_its_cells_were_made": "The learned potential PET-MAD-S 1.6 cooled 6 melts of about 100 atoms (starting temperature 2800 to 3400 K) at 61 to 220 K/ps, with its pressure corrected to DFT's, to 45% of their starting temperature, and then to 300 K in a few ps. VASP, in r²SCAN+rVV10 without spin, then relaxed each glass's atoms and volume at 0 K. Springs kept the hot anions from pairing. So fast a quench leaves more disorder than a real glass has, and the composition may really crystallise or unmix.", "cell": "Number 1 of 6. One cell's values scatter about the glass's.", "atoms_in_the_cell": {"Ga": 8, "O": 55, "Sn": 6, "Zn": 31}, "structure": {"method": "A learned potential's quench, last relaxed in r²SCAN+rVV10 by our DFT code.", "cubic_cell_side_angstrom": 10.641, "positions_angstrom": {"Ga": [[3.98, 0.44, 0.48], [2.05, 2.78, 0.25], [0.89, 2.89, 4.32], [6.13, 8.82, 6.74], [6.71, 3.35, 7.74], [8.74, 8.61, 8.47], [3.35, 6.98, 4.51], [3.11, 7.24, 10.17]], "O": [[4.29, 5.7, 5.45], [0.55, 0.13, 0.76], [4.86, 2.82, 3.93], [3.2, 5.89, 8.85], [0.18, 1.26, 8.6], [3.74, 2.56, 6.5], [2.88, 0.58, 4.43], [7.62, 9.6, 7.45], [1.8, 6.67, 0.67], [2.2, 10.63, 7.52], [3.39, 4.11, 0.7], [9.03, 1.03, 5.66], [6.15, 0.16, 4.19], [6.1, 5.18, 7.51], [0.87, 2.43, 6.2], [7.54, 1.67, 8.51], [7.47, 4.66, 4.67], [8.73, 9.98, 2.89], [5.01, 10.34, 6.63], [10.39, 5.69, 9.63], [8.78, 5.39, 1.89], [2.83, 1.71, 1.65], [0.89, 9.42, 3.53], [2.69, 1.2, 9.83], [4.84, 7.16, 0.19], [8.84, 2.93, 0.23], [2.1, 7.65, 5.73], [5.91, 4.24, 1.66], [0.02, 9.4, 6.07], [7.7, 0.09, 0.45], [2.55, 8.79, 9.37], [6.48, 2.3, 6.12], [3.51, 6.41, 2.73], [7.9, 2.17, 2.92], [8.71, 3.81, 7.7], [9.98, 6.94, 4.37], [5.06, 10.32, 9.79], [0.68, 5.51, 6.78], [7.46, 5.49, 9.98], [2.08, 3.48, 8.99], [6.62, 7.73, 5.37], [5.48, 1.34, 1.24], [4.03, 8.63, 4.15], [10.34, 9.01, 9.3], [9.15, 7.16, 7.4], [5.08, 7.87, 7.94], [3.09, 9.75, 1.41], [7.57, 8.03, 9.79], [9.9, 3.74, 4.53], [5.66, 3.18, 9.37], [0.3, 1.48, 3.25], [9.61, 8.03, 1.16], [2.12, 4.11, 3.78], [0.71, 3.57, 1.24], [6.04, 9.09, 2.03]], "Sn": [[4.76, 1.21, 5.23], [2.21, 1.99, 7.65], [1.8, 0.23, 2.55], [1.23, 10.33, 9.51], [0.11, 7.35, 6.14], [7.01, 0.38, 2.37]], "Zn": [[6.6, 3.7, 3.31], [5.98, 8.82, 3.97], [6.41, 1.2, 9.94], [10.17, 4.0, 6.46], [4.41, 2.87, 2.03], [3.96, 9.69, 8.23], [6.16, 6.66, 9.16], [10.46, 0.53, 6.83], [7.47, 0.73, 6.81], [8.19, 6.77, 0.69], [4.22, 6.22, 7.27], [1.32, 5.27, 8.58], [0.23, 7.4, 10.5], [2.15, 9.58, 5.28], [8.22, 2.65, 4.92], [8.78, 5.58, 8.49], [6.45, 5.85, 5.7], [9.66, 2.34, 1.93], [9.41, 9.95, 0.91], [9.08, 5.36, 3.75], [9.86, 10.52, 4.33], [9.91, 4.63, 0.52], [6.32, 9.13, 0.09], [4.07, 4.2, 9.47], [2.03, 5.12, 1.99], [10.08, 8.19, 2.97], [4.1, 8.34, 2.17], [3.62, 3.95, 4.98], [7.07, 3.8, 0.19], [4.77, 5.68, 1.43], [9.25, 2.31, 9.1]]}}, "density": {"method": "The volume that VASP's r²SCAN+rVV10 gave after the learned potential's quench.", "known_error": "It was 4% from the measured density (root mean square) in 45 oxide glasses and dense films.", "g_per_cm3": 5.76}, "thermal_conductivity": {"method": "Calculated by the harmonic theory of Allen and Feldman, in r²SCAN+rVV10 without spin, by our plane-wave PAW DFT code. That relaxed the cell's atoms again at its volume, to 0.003 eV/Å, and found its force constants by perturbation theory, at 500 eV and Γ. They were interpolated to 4×4×4 wavevectors, with the long-ranged forces of the Born charges. A mode's diffusivity sums its couplings to the others by the heat flux, and we gave that sum's delta function a Gaussian's standard deviation of 0.95 meV, which is four spacings of the lower half of the modes. The modes have Bose–Einstein statistics, and the structure is frozen at every temperature. Anharmonicity, the long free paths of sound waves, any electrons' heat and a film's interfaces are left out.", "known_error": "It usually reads low, and it failed its check on films. For about 55 bulk oxide glasses at room temperature, it gave a median 0.8 of the measured value, and 0.65 to 1.1 for eight in ten. About a quarter of those were measured as diffusivities, which we multiplied by our own heat capacities. For 19 oxide and nitride films the median was 0.8 too, but that range was 0.5 to 1.6, and it predicted the changes between one laboratory's films no better than assuming none. In–Zn and In–Ga–Zn oxides read 0.45 to 0.75, and no oxide of Hf or Zr could be checked. Other temperatures are nearly unchecked, and the cold values can be much lower still, as Si₃N₄'s was at 100 K.", "at_300_k_w_per_m_k": 0.819, "along_x_y_and_z_at_300_k_w_per_m_k": [0.815, 0.807, 0.836], "by_temperature_w_per_m_k": {"100 K": 0.48, "150 K": 0.623, "200 K": 0.715, "250 K": 0.777, "300 K": 0.819, "400 K": 0.869, "500 K": 0.897, "600 K": 0.912}}, "dielectric_response": {"method": "Perturbation theory in r²SCAN+rVV10 by our DFT code, on a shifted 2×2×2 mesh, with the ions' part from the harmonic modes at Γ. One soft mode can dominate that part in a cell.", "known_error": "These weren't themselves checked against measurements. In 356 oxide cells both constants were a median 2% above those of a method in VASP, whose static constant erred by about 25% against measured oxides. That one was 1.6 to 1.8 times too high for five of nine films with much La or Zr, and only 0.4 to 0.6 of the four highest measured constants, those of Nb₂O₅, SrTa₂O₆, LaLuO₃ and a bismuth borate.", "electronic_dielectric_constant": 4.15, "static_dielectric_constant": 15.8, "mean_born_charges_e": {"Ga": 2.88, "O": -2.05, "Sn": 4.0, "Zn": 2.12}}, "notes_on_the_results": {"remarks": ["1 of the 6 melts showed Bragg peaks at first, and ended amorphous only when cooled again, faster."]}, "run_times": ["r²SCAN+rVV10 relaxation, perturbation theory with a field and Allen–Feldman sums in our DFT code (100 atoms): 592 s on 16 vCPUs (AMD EPYC)."]}